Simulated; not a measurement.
{"formula": "Tl6MnI8", "space_group": "P-31m", "property": "electric field gradients and quadrupole couplings", "method": {"name": "r²SCAN+U+rVV10 (U = 1.7 eV on Mn)", "program": "dft", "known_error": "In our tests on 74 crystals, none a known magnet or with a U, 83 quadrupole couplings lay typically 10% from the measured ones, but small ones can be far off, and in four salts with nearly degenerate d orbitals Fe's Mössbauer splittings were mostly 1.6 to 3 times too large."}, "notes": ["The gradients are for atoms at rest. Vzz is the tensor's principal value of largest size. A coupling is the size of eQVzz/h, for the isotope's tabulated quadrupole moment Q (Stone, IAEA, INDC(NDS)-0833, 2021). A site's number counts its element's sites in the structure's order.", "Spin–orbit coupling is left out, which can move the gradients at and beside Tl and I. In our tests it moved some heavy elements' by next to nothing, and Bi's in Bi₂Se₃ by over half.", "We haven't compared a gradient at Tl with measurement, so the known error doesn't cover it.", "The gradients are those of the magnetic state, whose order, uneven filling of the orbitals or slight distortion can give a site a gradient or an asymmetry that the structure's symmetry forbids. Where it makes a site's atoms differ, the largest is given. An NQR line leaves out the hyperfine field of that order, which would split it.", "The remaining notes are on the crystal's structure and ground state.", "In our tests on five chlorides and bromides, the gap in r²SCAN with a U was up to 1.5 eV too narrow.", "With spin–orbit coupling a gap in r²SCAN+U+rVV10 is usually too narrow, so it needn't be nearer the real one than the gap without.", "r²SCAN+U+rVV10 can choose the wrong magnetic order, or give one to a crystal that really has none."], "caution": "The crystal's structure or ground state is in some doubt; see the notes after the results.", "values": {"sites": {"Tl": {"Vzz_1e21_V_per_m2": 6.73, "asymmetry": 0.09}, "Mn": {"Vzz_1e21_V_per_m2": 0.6, "asymmetry": 0.0, "isotope": "55Mn", "quadrupole_coupling_size_MHz": 4.75, "highest_NQR_line_MHz": 1.43}, "I1": {"Vzz_1e21_V_per_m2": -4.37, "asymmetry": 0.0, "Vzz_axis": "along c", "isotope": "127I", "quadrupole_coupling_size_MHz": 72.6, "highest_NQR_line_MHz": 21.8}, "I2": {"Vzz_1e21_V_per_m2": 13.8, "asymmetry": 0.65, "Vzz_axis": "towards a neighbouring Mn", "isotope": "127I", "quadrupole_coupling_size_MHz": 229, "highest_NQR_line_MHz": 64.3}}}, "structure": {"cell": {"a": 10.159, "c": 6.644}, "sites": [["Tl", "6k", 0.3816, 0, 0.2682], ["Mn", "1a", 0, 0, 0], ["I", "2d", "1/3", "2/3", 0.5], ["I", "6k", 0.2445, 0, 0.7617]], "relaxed_in": "r²SCAN+U+rVV10 (U = 1.7 eV on Mn)", "starting_structure": "a calculated one from the Alexandria database"}, "ground_state": {"method": "r²SCAN+U+rVV10", "program": "dft", "energy_above_hull_meV_per_atom": 52, "magnetic_order": "ferromagnetic", "kind_of_order_is_decided_in_this_method": false}, "notes_on_the_results": {"notes": ["By Löwdin's projections, I1's p orbital along the axis of Vzz holds 1.81 electrons, and the two across it 1.73 each on average; I2's p orbital along the axis of Vzz holds 1.76 electrons, and the two across it 1.78 each on average. These counts move charge from anions to cations, so they compare only between sites with like neighbours, and to about 0.03 electron. In our tests an imbalance of under 0.2 electron followed the gradient poorly.", "The remaining notes are on the crystal's structure and ground state.", "The magnetic order is undecided, since the lowest states are too close to rank with confidence.", "The gap depends on the order: in r²SCAN+U+rVV10 and on the same k-points, another state, with opposed spins and no net moment, has a gap that is 0.17 eV wider."]}, "run_times": {"this_property": ["r²SCAN+U+rVV10 single point with electric field gradients (15 atoms, 96 k-points, spin-polarised): 26 s on 16 vCPUs (AMD EPYC).", "r²SCAN+U+rVV10 single point (15 atoms, 96 k-points, spin-polarised): 29 s on 16 vCPUs (AMD EPYC).", "Together these used 15 vCPU-minutes."]}}